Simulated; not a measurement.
{"formula": "CoGaV3Se8", "space_group": "R3m", "property": "infrared spectrum", "method": {"name": "r²SCAN, from the harmonic vibrations at Γ and the Born charges, with those charges from Berry phases, and with the electronic permittivity in PBEsol+U (U = 3.32 eV on Co and 2.4 eV on V)", "program": "dft", "known_error": "In our tests of r²SCAN on 200 measured infrared and Raman lines of 41 crystals, half of the frequencies were within 1.6% and nine in ten within 7%, soft ones worst, but no intensity was compared with a measurement; none of those tests was on a magnet."}, "notes": ["By symmetry, the optical modes are 9A1 + 12E, seen in both Raman and infrared spectra; and 3A2, seen in neither.", "Only a few kinds of bond are examined in naming a mode's motion, so it may also stretch others.", "The lines are at their harmonic, transverse frequencies. Stability away from Γ wasn't calculated. Intensities are areas, averaged over directions and for a mole of the formula as it's written. A relative one has the largest as 100, and is null where symmetry forbids the line. Brackets give the direction of the field that is absorbed. Only the main shares of the kinetic energy are given.", "The remaining notes are on the crystal's structure and ground state.", "r²SCAN's large moments can open a gap in a chalcogenide or pnictide of Fe, Co or Ni that is really a metal, as FeSe is, though a real gap may also be over twice as wide.", "r²SCAN can choose the wrong magnetic order, or give one to a crystal that really has none."], "values": {"infrared_active_lines": 21, "strongest_line_cm-1": 253, "its_intensity_km_per_mol": 380, "total_intensity_km_per_mol": 972, "highest_polar_longitudinal_frequency_cm-1": 338, "lines": [{"frequency_cm-1": 82, "symmetry": "E (⊥ c)", "relative_intensity": 0, "raman_active": true, "kinetic_energy": "Se 74%, Co 16%"}, {"frequency_cm-1": 90, "symmetry": "A2", "relative_intensity": null, "raman_active": false, "kinetic_energy": "Se 74%, V 26%"}, {"frequency_cm-1": 100, "symmetry": "E (⊥ c)", "relative_intensity": 1, "raman_active": true, "kinetic_energy": "Se 72%, Ga 20%"}, {"frequency_cm-1": 108, "symmetry": "A1 (∥ c)", "relative_intensity": 0, "raman_active": true, "kinetic_energy": "Se 47%, Ga 41%"}, {"frequency_cm-1": 118, "symmetry": "E (⊥ c)", "relative_intensity": 1, "raman_active": true, "kinetic_energy": "Se 79%"}, {"frequency_cm-1": 131, "symmetry": "A2", "relative_intensity": null, "raman_active": false, "kinetic_energy": "Se 100%"}, {"frequency_cm-1": 133, "symmetry": "E (⊥ c)", "relative_intensity": 0, "raman_active": true, "kinetic_energy": "Se 90%"}, {"frequency_cm-1": 141, "symmetry": "E (⊥ c)", "relative_intensity": 13, "raman_active": true, "kinetic_energy": "Se 81%"}, {"frequency_cm-1": 147, "symmetry": "A1 (∥ c)", "relative_intensity": 0, "raman_active": true, "kinetic_energy": "Se 80%"}, {"frequency_cm-1": 157, "symmetry": "E (⊥ c)", "relative_intensity": 0, "raman_active": true, "kinetic_energy": "Se 92%"}, {"frequency_cm-1": 171, "symmetry": "A1 (∥ c)", "relative_intensity": 15, "raman_active": true, "kinetic_energy": "Se 63%, Co 28%", "motion": "stretches Co–Se"}, {"frequency_cm-1": 175, "symmetry": "E (⊥ c)", "relative_intensity": 6, "raman_active": true, "kinetic_energy": "Se 89%"}, {"frequency_cm-1": 191, "symmetry": "A1 (∥ c)", "relative_intensity": 0, "raman_active": true, "kinetic_energy": "Se 57%, Co 39%", "motion": "stretches Co–Se"}, {"frequency_cm-1": 216, "symmetry": "A1 (∥ c)", "relative_intensity": 0, "raman_active": true, "kinetic_energy": "Se 80%"}, {"frequency_cm-1": 219, "symmetry": "E (⊥ c)", "relative_intensity": 11, "raman_active": true, "kinetic_energy": "Co 56%, Se 29%, V 15%", "motion": "stretches Co–Se"}, {"frequency_cm-1": 227, "symmetry": "A1 (∥ c)", "relative_intensity": 44, "raman_active": true, "kinetic_energy": "Se 58%, Ga 42%"}, {"frequency_cm-1": 232, "symmetry": "E (⊥ c)", "relative_intensity": 42, "raman_active": true, "kinetic_energy": "V 69%, Se 29%", "motion": "stretches V–Se"}, {"frequency_cm-1": 233, "symmetry": "A2", "relative_intensity": null, "raman_active": false, "kinetic_energy": "V 74%, Se 26%", "motion": "stretches V–Se"}, {"frequency_cm-1": 233, "symmetry": "A1 (∥ c)", "relative_intensity": 5, "raman_active": true, "kinetic_energy": "Se 94%"}, {"frequency_cm-1": 240, "symmetry": "E (⊥ c)", "relative_intensity": 6, "raman_active": true, "kinetic_energy": "V 75%, Se 25%", "motion": "stretches V–Se"}, {"frequency_cm-1": 253, "symmetry": "E (⊥ c)", "relative_intensity": 100, "raman_active": true, "kinetic_energy": "Ga 56%, Se 43%"}, {"frequency_cm-1": 291, "symmetry": "A1 (∥ c)", "relative_intensity": 4, "raman_active": true, "kinetic_energy": "V 76%, Se 23%", "motion": "stretches V–Se"}, {"frequency_cm-1": 331, "symmetry": "E (⊥ c)", "relative_intensity": 4, "raman_active": true, "kinetic_energy": "V 65%, Se 30%", "motion": "stretches V–Se"}, {"frequency_cm-1": 338, "symmetry": "A1 (∥ c)", "relative_intensity": 0, "raman_active": true, "kinetic_energy": "V 71%, Se 29%", "motion": "stretches V–Se"}]}, "structure": {"cell": {"a": 7.258, "c": 17.55}, "sites": [["Co", "3a", 0, 0, 0], ["Ga", "3a", 0, 0, 0.4107], ["V", "9b", 0.1431, 0.8569, 0.8694], ["Se", "3a", 0, 0, 0.2708], ["Se", "3a", 0, 0, 0.7756], ["Se", "9b", 0.1492, 0.8508, 0.1143], ["Se", "9b", 0.1597, 0.8403, 0.6103]], "relaxed_in": "r²SCAN", "starting_structure": "a calculated one, made by putting other elements into a structure from the Materials Project or the Crystallography Open Database and relaxing it with the learned potential PET-OMat"}, "ground_state": {"method": "r²SCAN", "program": "dft", "energy_above_hull_meV_per_atom": 0, "magnetic_order": "antiferromagnetic"}, "notes_on_the_results": {"notes": ["HSE06 gave no electronic permittivity. The electrons, or their response, did not reach self-consistency. So PBEsol stood in for HSE06, with a U of 3.32 eV on Co and 2.4 eV on V. In our tests PBEsol+U's value was 8 to 34% above HSE06's in seven magnets, and 81% in one with a narrow gap, so it doesn't compare well with another crystal's in HSE06.", "The Born charges, as means over directions and each element's atoms, are 0.26 for Co, 2.67 for Ga, 0.98 for V and −0.73 for Se. A line's dipole needn't follow from the mean Born charges, since their principal values run from −0.17 to 1.12 for Co, from 0.26 to 1.52 for V and from −2.22 to 0.51 for Se."]}, "run_times": {"this_property": ["r²SCAN finite-difference Γ-point phonons with their ground state (26 atoms, 108 k-points, spin-polarised): 32 min on 16 vCPUs (AMD EPYC).", "r²SCAN single point with Berry-phase polarisation (26 atoms, 5×5×5 k-mesh, spin-polarised): 2.4 min on 4 vCPUs (AMD EPYC).", "r²SCAN single point with Berry-phase polarisation, 15 runs (26 atoms, 5×5×5 k-mesh, spin-polarised): 67 s to 3.5 min each on 16 vCPUs, summing to 27 min.", "r²SCAN single point with Berry-phase polarisation, 5 runs (26 atoms, 5×5×5 k-mesh, spin-polarised): 7 to 9 s each on one H100 GPU, summing to 38 s.", "HSE06 single point (26 atoms, 25 k-points, spin-polarised): 2.1 min on 16 vCPUs (AMD EPYC).", "HSE06 DFPT permittivity and Born charges with their ground state, stopped by an error, 2 runs (26 atoms, 25 k-points, spin-polarised): 50 to 51 min each on 32 vCPUs (Intel Xeon).", "PBEsol+U single point, 3 runs (26 atoms, spin-polarised): from 27 s (25 k-points) to 2.3 min (108 k-points) on 4 vCPUs (Intel Xeon 6975P-C), summing to 3.7 min.", "PBEsol+U search for the lowest filling of the orbitals (26 atoms, 4 k-points, spin-polarised, light settings): 30 s on 4 vCPUs (Intel Xeon 6975P-C).", "PBEsol+U single point with band energies (26 atoms, 108 k-points, bands at 36 k-points, spin-polarised): 5 s on one H100 GPU.", "PBEsol+U single point with band energies (26 atoms, 108 k-points, bands at 22 k-points, spin-polarised): 3.1 min on 4 vCPUs (Intel Xeon 6975P-C).", "PBEsol+U DFPT permittivity and Born charges with their ground state (26 atoms, 108 k-points, further k-points of its own for the field's response, spin-polarised): 19 s on one H100 GPU.", "Together these used 71 vCPU-hours and 62 s of an H100."]}}